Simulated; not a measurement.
{"property": "formation energy and charge levels of a defect in a 2D semiconductor or insulator", "host": "monolayer MoSe₂ (2H)", "formula": "MoSe2", "defect": "Cd on a site of Mo", "symbol": "Cd_Mo", "series": ["Atoms on a site of Mo, in monolayer MoSe₂, with what is put in changing", "Monolayers with Cd on the site of a cation, with the host changing"], "method": "Plane-wave PAW DFT in our DFT code, on a free-standing monolayer that repeats only in its plane, with no symmetry and no vibrations. r²SCAN+rVV10 made 70 rough relaxations in a cell of 48 sites at one k-point, from different sites, remade bonds, random moves and net spins, and from the lowest neutral shapes among 120 relaxations in a learned potential. The search had no starts from the learned potential PET-MAD. In 3,051 other cases its starts gave a neutral form over 0.1 eV (4% of a typical gap) below the other first starts' in 1.0%, and such a form of another defect in 2.4%. That test covered only neutral states. r²SCAN+rVV10 relaxed the lowest few at each charge in the main cell of 108 sites at Γ, and HSE06, which has no dispersion here, relaxed the lowest few of those, and each charge's shape at the next. r²SCAN+rVV10 also tried HSE06's lowest. rev-vdW-DF2 relaxed only r²SCAN+rVV10's lowest, or failing that HSE06's. Each of these three functionals has its own lattice, which is held. Forces were brought under 0.025 eV/Å. The charges from −2 to +2 were tried. The screened hybrid is a single point on HSE06's structure. It is r²SCAN with a share of exact exchange that follows the sheet's calculated screening, from 6% at short range to 100% at long range. Spin–orbit coupling is only in the values that name it, which are single points with any moment along the normal. Each listed charge's lowest state in the main cell was tested by our DFT code's search for lower electronic states. A charged cell is corrected to a lone defect by our own form of the dielectric-slab correction (after Komsa and others, Phys. Rev. X 4, 031044), with r²SCAN+rVV10's static polarisabilities and the far atoms' potentials.", "lab_check_and_known_error": "This kind missed its lab check for levels, sites and ionisation energies, and passed it for the type of doping. The levels were measured by tunnelling in Mo and W dichalcogenides on substrates, while these sheets are free, and are themselves uncertain by 0.1 to 0.35 eV. With spin–orbit shifts added, HSE06's one-electron levels missed 21 measured depths by 0.30 eV on average (14% of the gap, against a mark of 10%), mostly by being shallower, and ordered 87% of clearly different pairs rightly. Its charge transition levels missed 12 by 0.29 eV (15%), the screened hybrid's by 0.27 (14%), and both ordered only 55% rightly. HSE06 had the measured type of doping in 24 of 26 cases, and the site, shape or spin in 10 of 14, some of them measured on thicker crystals, and two hosts' ionisation energies missed by 3% on average. Before doubtful measurements were set aside those were 25 of 29, 10 of 15 and, for three hosts, 6%. No formation energy was checked against a measurement. In r²SCAN+rVV10, and mostly in Mo and W dichalcogenides, a cell about twice as large moved formation energies and levels by 0.02 eV on average (under 1% of the mean energy or gap), though a shallow carrier's can move by 0.2. In that functional VASP repeated 49 formation energies to 0.02 eV on average (0.7% of their mean size), and 99 levels to under 0.01 eV (0.3% of the gap). In 59 cases from across this kind, a search with three times the starts found an HSE06 state that was over 0.1 eV lower (4% of a typical gap) at 10 of 195 charges, by up to 0.85 eV, though at none in a Mo or W dichalcogenide.", "definitions": "A defect counts as named while its guests stay near their sites and no other atom leaves its own by most of a bond. Other defects of the same atoms, such as swaps, weren't searched in full. Charge transition levels are thermodynamic, between the lowest shapes and spins found at each charge, and include the weakly screened energy of charging a sheet in vacuum. Of the band gaps, only the screened hybrid's and G₀W₀'s have that energy too, so a level just beyond another method's edge (a negative depth) can be inside a free sheet's gap. The screened hybrid's depths can be a few tenths of an eV too large, as its gap is mostly wider than G₀W₀'s and lacks spin–orbit coupling. A substrate or a dielectric would narrow the gap, and make donors and acceptors shallower. A carrier spreads over the cell if its mean weight on the outer half of the atoms is over 60% of that on all. A charge that is only such a carrier isn't counted, and a method that doesn't hold a charge has no value for its levels. A defect that is positive at mid-gap acts as a donor, and one that is negative as an acceptor, while a neutral one may still be a deep trap. There two charges are given where a level lies within 0.1 eV, and a neutral defect's spread carrier counts as given up. The screening length is 2π times the in-plane polarisability. One-electron levels are Kohn–Sham eigenvalues above that method's valence band, aligned by the far atoms with no charge correction. They're among the ten bands on either side of the last filled one, less those that spread over the cell. Without spin or spin–orbit coupling each holds two electrons. HSE06's solid reservoirs have r²SCAN+rVV10's cells, which are scaled to its own minimum unless they hold layers, chains or molecules. In a limit that is rich in one of the host's elements, the monolayer sets the other's, and no further compound is considered. A method in which the monolayer is unstable against its elements has no such limits. Heights count from the bent sheet, and nearest atoms are in Å from the defect's middle, with z along the normal. Moments are Hirshfeld's. A small v is a vacancy.", "notes": ["Cd_Mo(0) has another spin within 0.05 eV in HSE06, so its spin is undecided.", "Cd_Mo(-1) has another spin within 0.05 eV in HSE06, so its spin is undecided.", "Cd_Mo(-2) has another spin within 0.05 eV in HSE06, so its spin is undecided.", "Cd_Mo(-2) has opposed moments in HSE06, which favours them, so it may be a broken-symmetry stand-in for the true spin state. Its largest moment is 0.6 μB there, and 0.5 in r²SCAN+rVV10.", "In HSE06 the level to the charge +2 lies well inside the valence band, and isn't listed.", "In the screened hybrid the charge -2 is stable over less than 0.15 eV, which is within the method's error."], "host_values": {"lattice_constants_Å": {"HSE06": [3.281], "r²SCAN+rVV10": [3.304], "rev-vdW-DF2": [3.304]}, "bonds_in_HSE06_Å": {"Mo–Se": [2.51]}, "band_gap_eV": {"HSE06": 1.98, "screened hybrid": 2.44, "r²SCAN+rVV10": 1.57, "rev-vdW-DF2": 1.49, "r²SCAN+rVV10 with spin–orbit coupling": 1.46, "G₀W₀ from r²SCAN, on HSE06's structure": 2.18}, "valence_band_from_the_vacuum_eV": {"HSE06": -5.72, "screened hybrid": -5.99, "r²SCAN+rVV10": -5.58, "rev-vdW-DF2": -5.53, "r²SCAN+rVV10 with spin–orbit coupling": -5.48}, "static_screening_length_in_r²SCAN+rVV10_Å": 49.5, "carriers_trapped_by_the_perfect_sheet": {"about": "In the same cells and methods, the sheet with no defect was searched for a pair of holes or of electrons that traps itself, from joined atoms and broken bonds, and in HSE06 for a single carrier, from a few distortions. A positive depth means that they are lower trapped than in the band, and a negative one that the state is metastable. No barrier to trapping was calculated, and none of this was checked against a measurement.", "states": [{"carriers": "an electron", "structure_in_HSE06": "No bond is made or broken. The largest moment is 0.53 μB, on Mo.", "transition": "(0/-1)", "below_the_conduction_band_eV": {"HSE06": -0.29, "screened hybrid": -0.07}}]}, "formation_energy_eV_per_formula_unit": {"HSE06": -2.31, "r²SCAN+rVV10": -2.05, "rev-vdW-DF2": -1.85}}, "formation_energy_when_neutral_eV": {"from hcp Cd and bcc Mo": {"HSE06": 5.39, "r²SCAN+rVV10": 4.88, "rev-vdW-DF2": 4.95}, "on the two limits": "They are lower bounds, since a guest's own compounds with the host's elements may form first, which can raise them by several eV.", "Mo-rich, with Cd from hcp Cd": {"HSE06": 5.39, "r²SCAN+rVV10": 4.88, "rev-vdW-DF2": 4.95}, "Se-rich, with Cd from hcp Cd": {"HSE06": 3.08, "r²SCAN+rVV10": 2.83, "rev-vdW-DF2": 3.11}}, "charge_with_the_Fermi_level_at_mid_gap": {"HSE06": "0 or -1", "screened hybrid": "0 or -1", "r²SCAN+rVV10": "0 or -1", "rev-vdW-DF2": "0 or -1"}, "charges_stable_within_the_gap": {"HSE06": [1, 0, -1], "screened hybrid": [1, 0, -1, -2]}, "charge_transition_levels": [{"transition": "(+1/0)", "from_the_vacuum_eV": {"HSE06": -5.55, "screened hybrid": -5.55, "r²SCAN+rVV10": -5.54, "rev-vdW-DF2": -5.48, "r²SCAN+rVV10 with spin–orbit coupling": -5.53}, "above_the_valence_band_eV": {"HSE06": 0.17, "screened hybrid": 0.44, "r²SCAN+rVV10": 0.04, "rev-vdW-DF2": 0.06, "r²SCAN+rVV10 with spin–orbit coupling": -0.05}, "below_the_conduction_band_eV": {"HSE06": 1.81, "screened hybrid": 2.0, "r²SCAN+rVV10": 1.53, "rev-vdW-DF2": 1.44, "r²SCAN+rVV10 with spin–orbit coupling": 1.51}}, {"transition": "(0/-1)", "from_the_vacuum_eV": {"HSE06": -4.77, "screened hybrid": -4.78, "r²SCAN+rVV10": -4.79, "rev-vdW-DF2": -4.71, "r²SCAN+rVV10 with spin–orbit coupling": -4.78}, "above_the_valence_band_eV": {"HSE06": 0.95, "screened hybrid": 1.21, "r²SCAN+rVV10": 0.79, "rev-vdW-DF2": 0.82, "r²SCAN+rVV10 with spin–orbit coupling": 0.7}, "below_the_conduction_band_eV": {"HSE06": 1.03, "screened hybrid": 1.23, "r²SCAN+rVV10": 0.78, "rev-vdW-DF2": 0.67, "r²SCAN+rVV10 with spin–orbit coupling": 0.76}}, {"transition": "(-1/-2)", "from_the_vacuum_eV": {"HSE06": -3.65, "screened hybrid": -3.64, "r²SCAN+rVV10": -3.69, "rev-vdW-DF2": -3.77, "r²SCAN+rVV10 with spin–orbit coupling": -3.68}, "above_the_valence_band_eV": {"HSE06": 2.07, "screened hybrid": 2.34, "r²SCAN+rVV10": 1.89, "rev-vdW-DF2": 1.76, "r²SCAN+rVV10 with spin–orbit coupling": 1.8}, "below_the_conduction_band_eV": {"HSE06": -0.1, "screened hybrid": 0.09, "r²SCAN+rVV10": -0.32, "rev-vdW-DF2": -0.27, "r²SCAN+rVV10 with spin–orbit coupling": -0.34}, "notes_on_the_results": {"caution": ["In HSE06 and the screened hybrid the perfect sheet's own level for trapped electrons is deeper than this one or within 0.2 eV of it, so in this step the defect holds them little better, if at all."]}}], "agreement_of_the_methods": "HSE06, r²SCAN+rVV10 and rev-vdW-DF2 agree on the sign of the formation energy from the elements, and span 0.51 eV, or 9% of the largest. HSE06, screened hybrid, r²SCAN+rVV10 and rev-vdW-DF2 agree on its charge at mid-gap, though a level lies close to there. From the vacuum, the 4 functionals' (+1/0) levels span 0.07 eV, or 4% of HSE06's gap. From the vacuum, the 4 functionals' (0/-1) levels span 0.08 eV, or 4% of HSE06's gap. From the vacuum, the 4 functionals' (-1/-2) levels span 0.13 eV, or 7% of HSE06's gap.", "states": [{"charge": 1, "method": "HSE06", "net_spin_μB": 1, "structure": "One Cd lies 0.07 Å sideways from a site of Mo, with 6 Se at 2.73 Å and 6 Mo at 3.35 (×4) and 3.46 (×2) Å.", "largest_moments_μB": ["Mo 0.43", "Mo 0.43", "Mo -0.05", "Mo -0.05", "Mo 0.05"], "Bader_charges_e": ["Cd +0.76"], "one_electron_levels_in_the_gap_eV": {"HSE06": ["0.10: up, filled, 67% on Mo, 31% on Se", "0.77: up, empty, 61% on Mo, 36% on Se", "0.87: up, empty, 66% on Mo, 31% on Se", "1.74: up, empty, 75% on Mo, 25% on Se", "0.02: down, filled, 84% on Se, 11% on Mo, 5% on Cd", "0.79: down, empty, 61% on Mo, 36% on Se", "0.86: down, empty, 65% on Mo, 32% on Se", "1.29: down, empty, 68% on Mo, 29% on Se"], "r²SCAN+rVV10 with spin–orbit coupling": ["0.07: filled", "0.35 (×2): empty", "0.41 (×2): empty", "0.72: empty", "1.24: empty", "1.41: empty"]}, "charge_correction_eV": 0.69, "nearest_atoms": ["Cd 0.00 0.00 0.00", "Se 0.08 2.13 1.71", "Se 0.08 2.13 -1.70", "Se 1.89 -0.99 1.71", "Se 1.89 -0.99 -1.71", "Se -1.84 -1.06 -1.72", "Se -1.84 -1.06 1.72", "Mo -1.71 -2.88 0.00", "Mo -3.35 -0.04 0.00", "Mo -1.55 2.98 0.00", "Mo 1.81 -2.83 0.00", "Mo 1.75 2.98 0.00", "Mo 3.46 0.03 0.00"], "next_states_found": [{"higher_by_eV": {"HSE06": 0.14}, "net_spin_μB": 3, "structure": "One Cd lies 0.10 Å sideways from a site of Mo, with 6 Se at 2.70 Å and 6 Mo at 3.28 (×2), 3.44 (×2) and 3.48 (×2) Å."}, {"higher_by_eV": {"HSE06": 0.25}, "net_spin_μB": 5, "structure": "One Cd lies on a site of Mo, with 6 Se at 2.68 Å and 6 Mo at 3.40 Å."}]}, {"charge": 0, "method": "HSE06", "net_spin_μB": 2, "structure": "One Cd lies 0.06 Å sideways from a site of Mo, with 6 Se at 2.72 Å and 6 Mo at 3.33 (×2), 3.42 (×3) and 3.44 Å.", "largest_moments_μB": ["Mo 0.51", "Mo 0.50", "Mo 0.37", "Mo 0.37", "Se 0.06", "Se 0.06", "Mo 0.06"], "Bader_charges_e": ["Cd +0.78"], "one_electron_levels_in_the_gap_eV": {"HSE06": ["0.02: up, filled, 83% on Se, 12% on Mo, 5% on Cd", "0.09: up, filled, 84% on Se, 11% on Mo, 5% on Cd", "0.19: up, filled, 64% on Mo, 34% on Se", "0.23: up, filled, 64% on Mo, 33% on Se", "0.95: up, empty, 63% on Mo, 34% on Se", "1.70: up, empty, 74% on Mo, 26% on Se", "0.08: down, filled, 83% on Se, 12% on Mo, 5% on Cd", "0.21: down, filled, 84% on Se, 11% on Mo, 5% on Cd", "1.01: down, empty, 60% on Mo, 37% on Se", "1.22: down, empty, 66% on Mo, 31% on Se", "1.53: down, empty, 68% on Mo, 29% on Se"], "r²SCAN+rVV10 with spin–orbit coupling": ["0.02: filled", "0.05: filled", "0.15 (×2): filled", "0.22: filled", "0.48: empty", "0.54: empty", "0.73: empty", "0.96: empty", "1.25: empty"]}, "nearest_atoms": ["Cd 0.00 0.00 0.00", "Se -0.01 2.12 1.71", "Se -0.01 2.12 -1.71", "Se 1.86 -1.00 1.71", "Se 1.87 -1.00 -1.71", "Se -1.88 -0.99 -1.71", "Se -1.87 -0.99 1.71", "Mo 1.77 -2.82 0.00", "Mo -1.78 -2.82 0.00", "Mo 1.65 2.99 0.00", "Mo -1.67 2.99 0.00", "Mo 3.42 0.02 0.00", "Mo -3.44 0.02 0.00"], "next_states_found": [{"higher_by_eV": {"HSE06": 0.01}, "net_spin_μB": 0, "structure": "One Cd lies 0.07 Å sideways from a site of Mo, with 6 Se at 2.72 Å and 6 Mo at 3.32 (×2) and 3.43 (×4) Å. Its moments are opposed (a broken-symmetry state), so this isn't a true gap between multiplets."}, {"higher_by_eV": {"HSE06": 0.16}, "net_spin_μB": 4, "structure": "One Cd lies 0.05 Å sideways from a site of Mo, with 6 Se at 2.69 (×4) and 2.71 (×2) Å and 6 Mo at 3.37 (×2), 3.38 (×2) and 3.46 (×2) Å."}]}, {"charge": -1, "method": "HSE06", "net_spin_μB": 3, "structure": "One Cd lies on a site of Mo, with 6 Se at 2.72 Å and 6 Mo at 3.40 Å.", "largest_moments_μB": ["Mo 0.45", "Mo 0.45", "Mo 0.45", "Mo 0.45", "Mo 0.45", "Mo 0.45", "Cd 0.08"], "Bader_charges_e": ["Cd +0.80"], "one_electron_levels_in_the_gap_eV": {"HSE06": ["0.20 (×2): up, filled, 84% on Se, 11% on Mo, 5% on Cd", "0.32 (×2): up, filled, 60% on Mo, 38% on Se", "0.38: up, filled, 65% on Mo, 31% on Se", "1.64: up, empty, 73% on Mo, 26% on Se", "0.33 (×2): down, filled, 84% on Se, 11% on Mo, 5% on Cd", "1.44 (×2): down, empty, 64% on Mo, 34% on Se", "1.68: down, empty, 70% on Mo, 27% on Se"], "r²SCAN+rVV10 with spin–orbit coupling": ["0.16 (×2): filled", "0.24 (×2): filled", "0.28: filled", "0.31: filled", "0.35: filled", "0.92: empty", "0.95: empty", "1.11: empty", "1.24: empty"]}, "charge_correction_eV": 0.75, "nearest_atoms": ["Cd 0.00 0.00 0.00", "Se 1.82 -1.05 1.71", "Se 1.83 -1.06 -1.71", "Se -1.83 -1.05 1.71", "Se 0.00 2.11 1.71", "Se 0.00 2.11 -1.71", "Se -1.83 -1.06 -1.71", "Mo 3.40 -0.05 0.00", "Mo 1.74 -2.92 0.00", "Mo 1.65 2.97 0.00", "Mo -1.66 2.97 0.00", "Mo -3.40 -0.06 0.00", "Mo -1.75 -2.92 0.00"], "next_states_found": [{"higher_by_eV": {"HSE06": 0.04}, "net_spin_μB": 1, "structure": "One Cd lies on a site of Mo, with 6 Se at 2.72 Å and 6 Mo at 3.40 (×4) and 3.41 (×2) Å. Its moments are opposed (a broken-symmetry state), so this isn't a true gap between multiplets."}]}, {"charge": -2, "method": "HSE06", "net_spin_μB": 2, "structure": "One Cd lies on a site of Mo, with 6 Se at 2.71 Å and 6 Mo at 3.40 (×2), 3.41 and 3.43 (×3) Å.", "largest_moments_μB": ["Mo 0.55", "Mo 0.53", "Mo 0.52", "Mo -0.50", "Mo 0.48", "Mo 0.24", "Mo 0.08"], "Bader_charges_e": ["Cd +0.82"], "one_electron_levels_in_the_gap_eV": {"HSE06": ["0.31: up, filled, 84% on Se, 11% on Mo, 5% on Cd", "0.37: up, filled, 84% on Se, 11% on Mo, 5% on Cd", "0.41: up, filled, 60% on Mo, 38% on Se", "0.48: up, filled, 62% on Mo, 34% on Se", "0.69: up, filled, 65% on Mo, 32% on Se", "1.83: up, empty, 67% on Mo, 32% on Se", "0.39: down, filled, 84% on Se, 11% on Mo, 5% on Cd", "0.43: down, filled, 84% on Se, 11% on Mo, 5% on Cd", "0.72: down, filled, 62% on Mo, 35% on Se", "1.59: down, empty, 64% on Mo, 34% on Se", "1.66: down, empty, 67% on Mo, 30% on Se"], "r²SCAN+rVV10 with spin–orbit coupling": ["0.29: filled", "0.33 (×2): filled", "0.38: filled", "0.42: filled", "0.48: filled", "0.66: filled", "0.74: filled", "1.09: empty", "1.13: empty", "1.41: empty"]}, "charge_correction_eV": 2.95, "nearest_atoms": ["Cd 0.00 0.00 -0.01", "Se 0.02 2.10 1.70", "Se 1.83 -1.04 1.70", "Se 0.02 2.11 -1.70", "Se 1.83 -1.05 -1.71", "Se -1.83 -1.07 -1.71", "Se -1.82 -1.07 1.70", "Mo -1.62 2.97 0.00", "Mo -3.40 -0.06 0.00", "Mo 1.79 -2.90 0.00", "Mo 3.43 -0.02 0.00", "Mo 1.69 2.98 0.00", "Mo -1.78 -2.93 0.00"], "next_states_found": [{"higher_by_eV": {"HSE06": 0.01}, "net_spin_μB": 0, "structure": "One Cd lies on a site of Mo, with 6 Se at 2.72 Å and 6 Mo at 3.40 (×4) and 3.43 (×2) Å. Its moments are opposed (a broken-symmetry state), so this isn't a true gap between multiplets."}, {"higher_by_eV": {"HSE06": 0.22}, "net_spin_μB": 4, "structure": "One Cd lies on a site of Mo, with 6 Se at 2.72 Å and 6 Mo at 3.44 Å."}]}], "run_times": ["r²SCAN+rVV10 single point in our DFT code (48 atoms): 16 s on 4 vCPUs (AMD EPYC).", "r²SCAN+rVV10 rough relaxations of the search, up to eight in turn, in our DFT code, 22 runs (48 atoms): 42 to 1,588 s each on 4 vCPUs (AMD EPYC 9755).", "relaxations with a learned potential, and not DFT (48 atoms): 6 s on one shared H100.", "r²SCAN+rVV10 single point in our DFT code, 7 runs (108 atoms): 37 to 227 s each on 16 vCPUs (AMD EPYC, AMD EPYC 9755, Intel Xeon 6975P-C).", "r²SCAN+rVV10 relaxation in our DFT code, 14 runs (108 atoms): 129 to 317 s each on 16 vCPUs (AMD EPYC 9755).", "HSE06 single point in our DFT code (108 atoms): 18 s on one H200.", "HSE06 relaxation in our DFT code, 21 runs (108 atoms): 13 to 36 s each on one H100.", "HSE06 search for a lower electronic state in our DFT code, 5 runs (108 atoms): 45 to 97 s each on one H100.", "r²SCAN+rVV10 search for a lower electronic state in our DFT code, 7 runs (108 atoms): 415 to 4,314 s each on 16 vCPUs (AMD EPYC 9755, Intel Xeon 6975P-C).", "screened hybrid single point in our DFT code (108 atoms): 23 s on one H200.", "screened hybrid single point with a search for a lower electronic state in our DFT code, 5 runs (108 atoms): 46 to 132 s each on one H100.", "rev-vdW-DF2 single point in our DFT code (108 atoms): 30 s on 16 vCPUs (AMD EPYC).", "rev-vdW-DF2 relaxation with a search for a lower electronic state in our DFT code, 5 runs (108 atoms): 123 to 337 s each on 16 vCPUs (AMD EPYC 9755, Intel Xeon 6975P-C).", "r²SCAN+rVV10 spin–orbit single point in our DFT code (108 atoms): 14 s on one H200.", "r²SCAN+rVV10 spin–orbit single point with a search for a lower electronic state in our DFT code, 5 runs (108 atoms): 20 to 72 s each on one H100."]}